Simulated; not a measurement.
{"formula": "TbY4N5", "space_group": "I4/mmm", "property": "band gap", "method": {"name": "HSE06, without phonons or spin–orbit coupling", "program": "our DFT code", "known_error": "In our tests on six semiconductors with 4f electrons in the core, HSE06's gap was narrower than the measured one, mostly an edge of absorption, by 0.35 eV on average and by up to 0.6."}, "notes": ["HSE06's band edges were sought on its k-mesh, at points where the ground state's bands lie at or near their edges, and where its own levels pointed to a narrower gap. So a place that symmetry doesn't fix is usually taken from those bands, and is only rough.", "Real 4f levels can lie within the gap, and absorb light below it.", "Coordinates of k are in the reciprocal axes of the conventional cell.", "The remaining notes are on the crystal's structure and ground state.", "Tb is calculated as trivalent, with its 4f electrons held in the core, so their moment and levels are left out. Its PAW file is pslibrary's, regenerated with an added f projector that was set by agreement with VASP."], "values": {"band_gap_eV": 1.02, "gap_type": "indirect", "valence_top_at": "Γ", "conduction_bottom_at": "zone-boundary point k = (0, 0, 1)", "least_direct_gap_eV": 1.13, "least_direct_gap_at": "near k = (0, 0, 0.5)"}, "structure": {"cell": {"a": 3.466, "c": 24.509}, "sites": [["Tb", "2a", 0, 0, 0], ["Y", "4e", 0, 0, 0.2001], ["Y", "4e", 0, 0, 0.3997], ["N", "2b", 0, 0, 0.5], ["N", "4e", 0, 0, 0.1004], ["N", "4e", 0, 0, 0.3]], "relaxed_in": "r²SCAN", "starting_structure": "a calculated one from the Alexandria database"}, "ground_state": {"method": "r²SCAN", "program": "our DFT code", "energy_above_hull_meV_per_atom": 0, "band_gap_eV": 0.52, "magnetic_order_without_4f_moments": "none"}, "notes_on_the_results": {"notes": ["At their nearest, the two edges' k-points lie 0.26 Å⁻¹ apart."]}, "run_times": {"this_property": ["Our DFT code, HSE06 single point with band energies (10 atoms, 144 k-points, bands at 2 k-points): 31 min on 16 vCPUs (Intel Xeon)."]}}